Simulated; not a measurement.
{"formula": "Hf5SnGe2", "space_group": "I4/mcm", "property": "orbital make-up of the electronic states", "method": {"name": "r²SCAN, with Löwdin's projections of the states", "program": "our DFT code", "known_error": "In our tests on 61 crystals, our DFT code and VASP agreed within 0.05 eV on a centre and 1 point on a share nine times in ten, but another choice of orbitals often changes a share by 10 to 60% of itself, and typically moves a centre by 0.1 eV, or by 0.3 for an early metal's d and 0.7 for a metal's p."}, "notes": ["Our DFT code projects the states on free atoms' orbitals, made orthogonal by Löwdin's method, and our own script averages over energy, so counts and shares are approximate.", "A shell's centre is the mean energy of the middle 80% of its filled states, over all its element's atoms, and its marks are the means around their 10% and 90% points. Its count includes its share of the bonds, so a formally empty shell has one too.", "Energies are from the Fermi level, and states are counted down to −17 eV. A shell may have gaps between its marks, so its centre is a mean and needn't be a level. Weight in a distant band can pull a mark far out, and the centre too.", "Densities of states are of both spins, and are converged to about 5%, except beside narrow peaks and in dips. Those at the Fermi level are averaged over about 0.1 eV, so beside a steep edge they take in its tail.", "The rest of the states lies in shells that aren't named, such as most elements' outer s, or in no orbital, as between the atoms. Most metals' empty p shells aren't projected on, so their neighbours' counts and shares take in part of that weight.", "These states are calculated without spin–orbit coupling, which would split Hf 5d and Sn 5p."], "structure": {"cell": {"a": 7.114, "c": 12.57}, "sites": [["Hf", "4c", 0, 0, 0], ["Hf", "16l", 0.156, 0.656, 0.1484], ["Sn", "4a", 0, 0, 0.25], ["Ge", "8h", 0.3588, 0.8588, 0]], "relaxed_in": "r²SCAN", "starting_structure": "a calculated one from the Alexandria database"}, "values": {"filled_shells": {"Hf 5d": {"electrons_per_atom": 3.1, "centre_eV": -1.84, "lower_mark_eV": -6.0, "upper_mark_eV": -0.3}, "Sn 5s": {"electrons_per_atom": 1.2, "centre_eV": -8.24, "lower_mark_eV": -8.9, "upper_mark_eV": -5.7}, "Sn 5p": {"electrons_per_atom": 3.1, "centre_eV": -2.94, "lower_mark_eV": -5.1, "upper_mark_eV": -1.5}, "Ge 4s": {"electrons_per_atom": 1.3, "centre_eV": -9.18, "lower_mark_eV": -10.7, "upper_mark_eV": -5.7}, "Ge 4p": {"electrons_per_atom": 3.0, "centre_eV": -3.16, "lower_mark_eV": -5.8, "upper_mark_eV": -1.3}}, "states_at_the_fermi_level_per_eV_per_atom": 0.82, "mean_states_per_eV_per_atom_in_ranges_from_the_fermi_level": {"−1.5 to 0 eV": 0.76, "−0.3 to 0 eV": 0.9, "0 to 0.3 eV": 0.67, "0 to 1.5 eV": 0.43}, "shares_at_the_fermi_level_percent": {"Hf 5d": 85, "Ge 4p": 6, "Sn 5p": 2, "the rest": 6}, "states_at_the_fermi_level_per_eV_per_atom_of_its_element": {"Hf 5d": 1.11, "Sn 5s": 0.015, "Sn 5p": 0.12, "Ge 4s": 0.012, "Ge 4p": 0.21}}, "ground_state": {"method": "r²SCAN", "program": "our DFT code", "energy_above_hull_meV_per_atom": 52, "magnetic_order": "none"}, "notes_on_the_results": {"notes": ["Within 1.5 eV of the Fermi level the density of states, per eV and atom and averaged over about 0.1 eV, is highest (1.16) at −0.60 eV. It stays above half of that from −1.08 to +0.23 eV. Within 1.5 eV of the Fermi level it is lowest (0.16) at +1.05 eV."]}, "run_times": {"this_property": ["Our DFT code, r²SCAN single point with density of states (16 atoms, 6×6×6 k-mesh, 11×11×11 k-mesh for the density of states): 2.5 min on 16 vCPUs (Intel Xeon)."]}}